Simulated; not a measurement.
{"formula": "Y3FeCo6Ni2", "space_group": "R-3m", "property": "plasma frequency and Fermi velocity", "method": {"name": "r²SCAN", "program": "The DFT code and BoltzTraP2 26.3.1", "known_error": "In our tests on 28 metals, its plasma frequencies missed the measured ones by 13% in the median and were mostly too high, most of all in the magnets Fe and FeSn, at 1.7 and 2.6 times the measured."}, "notes": ["BoltzTraP2 interpolated the bands from 396 irreducible k-points. The sums over the Fermi surface are at 300 K, without spin–orbit coupling. The plasma frequency is Drude's, unscreened. All electrons are taken to have one mean free path λ, which isn't calculated. Correlations that make electrons heavier are left out.", "These are the figures of the magnetic order that is given, and can change much with that order.", "The remaining notes are on the crystal's structure and ground state.", "r²SCAN puts the magnetic metals Cr, Fe and Co too low in energy beside many of their compounds, so one that has been made can seem unstable, most of all where that element is among its competing phases.", "r²SCAN can give a metal moments that are too large, or that the real one lacks, and can choose the wrong order."], "structure": {"cell": {"a": 4.984, "c": 24.441}, "sites": [["Y", "3a", 0, 0, 0], ["Y", "6c", 0, 0, 0.1391], ["Fe", "3b", 0, 0, 0.5], ["Co", "18h", 0.1673, 0.8327, 0.2519], ["Ni", "6c", 0, 0, 0.3325]], "relaxed_in": "r²SCAN", "starting_structure": "a calculated one from the Open Quantum Materials Database"}, "values": {"plasma_frequency_eV": 3.31, "rms_fermi_velocity_1e5_m_per_s": 2.82, "resistivity_times_mean_free_path_1e-16_ohm_m2": 14.8, "lowest_plasma_frequency_eV": 3.07, "highest_plasma_frequency_eV": 3.75, "resistivity_times_mean_free_path_along_best_axis_1e-16_ohm_m2": 12.3, "resistivity_times_mean_free_path_along_worst_axis_1e-16_ohm_m2": 16.4, "spin_polarisation_of_current_percent": 40}, "ground_state": {"method": "r²SCAN", "program": "dft", "energy_above_hull_meV_per_atom": 88, "magnetic_order": "ferromagnetic"}, "notes_on_the_results": {"notes": ["The plasma frequency is 3.07 eV in the ab plane and 3.75 along c, with a root mean square of 3.31.", "The resistivity times λ is 16.4 × 10⁻¹⁶ Ω m² in the ab plane and 12.3 along c, with a harmonic mean of 14.8.", "The mean plasma frequency is 2.77 eV for the majority spin and 1.81 eV for the minority spin, which add in squares. In these sums the two spins have 0.20 and 0.57 states per eV and atom, with root-mean-square velocities of 4.63 and 1.79 × 10⁵ m/s. With one relaxation time, the current's spin polarisation is 40%, in favour of the majority spin."]}, "run_times": {"this_property": ["r²SCAN single point with band energies, 6 runs (12 atoms, 512 k-points, spin-polarised): from 21 s (bands at 58 k-points) to 48 s (bands at 198 k-points) on 16 vCPUs, summing to 2.9 min.", "BoltzTraP2, band interpolation and Boltzmann transport, 3 runs (12 atoms): from 10 s (20 bands, 58 irreducible k-points) to 11 s (21 bands, 396 irreducible k-points) on 4 vCPUs (AMD EPYC), summing to 31 s.", "Together these used 48 vCPU-minutes."]}}